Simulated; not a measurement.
{"formula": "NaLiHSiB3O8", "space_group": "P2_1/c", "property": "relaxed structure and ground state", "method": {"name": "BEEF-vdW", "program": "VASP 6.6.1", "in_general": "The crystal is relaxed with density functional theory in VASP, a plane-wave PAW code, using BEEF-vdW, a nonlocal van der Waals functional that was trained on molecules, solids and surfaces, with spin. DFT starts from a learned potential's guess (PET-MAD or PET-OMat) where that lies near the starting structure, and from the starting structure too where the guess goes far. A few collinear magnetic orders are tried wherever a moment survives, and the relaxation keeps the starting symmetry unless such an order lowers it. All this is at 0 K, for perfectly ordered crystals, without zero-point energy, spin–orbit coupling or a Hubbard U. VASP gives the energies, forces and stresses, and our own optimiser moves the atoms and the cell, with the stress corrected for the finite cutoff."}, "structure": {"cell": {"a": 6.837, "b": 13.982, "c": 7.786, "beta": 124.2}, "sites": [["Na", "4e", 0.0278, 0.0071, 0.2456], ["Li", "4e", 0.4654, 0.2016, 0.1261], ["H", "4e", 0.3245, 0.6135, 0.0651], ["Si", "4e", 0.0334, 0.7481, 0.704], ["B", "4e", 0.2425, 0.1519, 0.6895], ["B", "4e", 0.3091, 0.6515, 0.5803], ["B", "4e", 0.4727, 0.0063, 0.7229], ["O", "4e", 0.0427, 0.1545, 0.7167], ["O", "4e", 0.1167, 0.6589, 0.358], ["O", "4e", 0.1938, 0.2202, 0.5234], ["O", "4e", 0.2575, 0.051, 0.6275], ["O", "4e", 0.2637, 0.716, 0.7055], ["O", "4e", 0.3112, 0.5478, 0.6418], ["O", "4e", 0.4636, 0.1755, 0.8836], ["O", "4e", 0.4781, 0.5907, 0.1775]], "relaxed_in": "BEEF-vdW", "starting_structure": "a measured one from the Crystallography Open Database", "before_relaxation": {"space_group": "P2_1/c", "cell": {"a": 6.762, "b": 13.802, "c": 7.688, "beta": 124.09}, "sites": [["Na", "4e", 0.0267, 0.0094, 0.2456], ["Li", "4e", 0.462, 0.1995, 0.1383], ["H", "4e", 0.301, 0.6007, 0.064], ["Si", "4e", 0.0378, 0.7461, 0.7048], ["B", "4e", 0.2096, 0.1602, 0.6623], ["B", "4e", 0.308, 0.6507, 0.584], ["B", "4e", 0.471, 0.0022, 0.714], ["O", "4e", 0.0267, 0.1517, 0.7127], ["O", "4e", 0.115, 0.6584, 0.3491], ["O", "4e", 0.1843, 0.2241, 0.5105], ["O", "4e", 0.2543, 0.0506, 0.6239], ["O", "4e", 0.2673, 0.7182, 0.7102], ["O", "4e", 0.3154, 0.544, 0.648], ["O", "4e", 0.4511, 0.1725, 0.8802], ["O", "4e", 0.4701, 0.5949, 0.1638]]}}, "values": {"volume_Å3_per_atom": 10.26, "density_g_per_cm3": 2.37, "formation_energy_eV_per_atom": -2.332, "band_gap_eV": 5.39, "least_direct_gap_eV": 5.39, "magnetic_order": "none"}, "measured": ["Measured at 298 K: a = 6.762 Å, b = 13.802 Å, c = 7.688 Å and β = 124.09° (Whitfield et al., Acta Crystallographica B, 2007; COD 2102838). The relaxed volume is 3.6% larger. In the measured cell, the relaxed fractional coordinates put every atom within 0.24 Å of its measured place. One B atom's 4 nearest O in the measured crystal lie at a mean of 1.52 Å, and in the relaxed one the same atoms lie at a mean of 1.48 Å. Either the calculation or the measurement may be at fault, since published coordinates are often much less sure than the cell."], "notes_on_the_results": {"notes": ["Relaxed NaLiHSiB₃O₈: space group P2_1/c, 60 atoms in the primitive cell, 10.26 Å³ per atom, 2.37 g/cm³", "Neighbours: Na has 6 O at 2.29 to 2.76 Å [2 more O at 3.30 to 3.32 Å]. Li has 4 O at 1.90 to 2.06 Å [LiO₄ tetrahedron, angles 103 to 119°; 1 more O at 2.65 Å]. H has 1 O at 0.97 Å, and faces 1 O at 2.29 Å (O–H···O 175°). Si has 4 O (2 at 1.63, 1 at 1.64 and 1 at 1.65 Å) [SiO₄ tetrahedron, angles 106 to 114°]. B1 and B2 have 4 O at 1.45 to 1.53 Å. B3 has 3 O (2 at 1.37 and 1 at 1.41 Å). O1 and O2 have 1 B at 1.48 to 1.50 Å, 1 Si at 1.64 to 1.65 Å (B–O–Si 125 to 129°) and 1 Na at 2.29 to 2.36 Å. O3 and O5 have 1 B at 1.48 to 1.49 Å, 1 Si at 1.63 Å (B–O–Si 136 to 137°) and 1 Li at 1.90 to 1.93 Å. O4 and O6 have 2 B at 1.37 to 1.53 Å (117 to 120° apart) and 2 Na at 2.54 to 2.76 Å. O7 has 2 B at 1.45 Å (122° apart) and 1 Li at 1.92 Å. O8 has 1 H at 0.97 Å, 1 B at 1.41 Å and 1 Li at 2.06 Å. The shortest Li–Si distance is 2.97 Å, Na–B 3.04 Å, Na–Si 3.50 Å, Na–Na 3.63 Å and Si–Si 3.89 Å.", "DFT ends in this structure both from the starting structure and from a learned potential's guess.", "Formation energy: −2.332 eV per atom, from bcc Na (space group Im-3m), bcc Li (space group Im-3m), H₂ molecules, Si (space group Fd-3m), α-rhombohedral B (space group R-3m) and O₂ molecules.", "Magnetism: no moments survive from a start with parallel spins.", "Band gap (BEEF-vdW): 5.39 eV, direct, at Γ."]}, "run_times": {"this_calculation": ["The learned potential PET-MAD, first guess at the structure, which DFT may not use (60 atoms): 22 s on 4 vCPUs (AMD EPYC).", "VASP, BEEF-vdW single point, 3 runs (60 atoms): from 3.2 min (8 k-points, spin-polarised, light settings) to 13 min (40 k-points) on 32 vCPUs, summing to 20 min.", "The learned potential PET-OMat, finite-difference Hessian to precondition DFT's relaxation, 2 runs (60 atoms): 24 s each on 4 vCPUs (AMD EPYC).", "VASP, BEEF-vdW relaxation, 2 runs (60 atoms): 14 min (8 k-points, 5 steps) and 19 min (6 k-points, 12 steps) on 32 vCPUs.", "VASP, BEEF-vdW single point with band energies (60 atoms, 18 k-points, bands at 79 k-points): 24 min on 32 vCPUs (AMD EPYC).", "Together these used 41 vCPU-hours."]}}